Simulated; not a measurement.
{"material": "AuCu₃ on H-terminated diamond(110)", "family": "contacts to diamond", "design": {"semiconductor": "diamond", "face": "(110)", "contact": "AuCu3", "termination": "H"}, "name": "AuCu₃ on H-terminated diamond(110)", "semiconductor": "diamond", "semiconductor_face": "(110)", "contact": "AuCu3", "contact_structure": "relaxed from COD 9013496", "contact_space_group": "Pm-3m", "spin": "none, so any magnetic order is left out", "terminating_element": "H", "segregated_element": null, "method": "Periodic cells of alternating semiconductor and contact, each with two interfaces and its own orientation of the contact, which takes the strain. The learned potential PET-MAD chose each cell's endings and arrangement. Our DFT code then relaxed all but the semiconductor's middle in r²SCAN (PAW, 480 eV). A barrier joins r²SCAN's Fermi level to the bulk's HSE06 band edges through the electrostatic potential in that middle, with spin–orbit coupling in the valence edge. It and the interface energy are means of the cell's two interfaces. The interface energy is against the bulk semiconductor and the strained contact, whose strain energy is the learned potential's, at the chemical potentials given, which are in the middle of any range that is left free, and against the pure element for any added atoms. That with no reservoir has each cell at the potentials that favour it least, of those that the two crystals allow. A relaxation has settled once its forces are under 0.12 eV/Å and the next step promises under 0.03 eV, or once they are under 0.35 eV/Å and two steps have gained under 0.03 eV.", "check_against_measurements": {"summary": "This method failed its comparison with measurements on such contacts. Against published hole barriers of 38 contacts on bare or terminated diamond, it was 0.62 eV off (root mean square), and 0.31 eV too high on average. The difference between two contacts or terminations was 0.66 eV off, which ties with the 0.67 eV of predicting none. Compounds and interface energies are unchecked. That comparison came before terminated faces were made to keep their order, and a rerun of most of those cases was no better. The calculated gap is 5.30 eV, against a measured 5.47 (as quoted by Baumann and Nemanich, Journal of Applied Physics 83, 2072, 1998). So these values are this method's, and aren't known to be a real contact's.", "properties": {}}, "notes": ["every interface is clean and at 0 K; the search lets the outer 3 to 4 Å of each crystal mix, which for a reactive metal can take up most or all of the contact, as that may be only 11 Å thick", "the search is short and can miss the lowest arrangement, and the barriers have no image lowering or band bending", "the k-mesh is shifted to leave out the zone's centre, so states at a band's very edge aren't sampled; a negative barrier means that the Fermi level lies in the band, and its size is rough", "VASP supplied the band edges' small steps from the k-mesh to the true extrema, and the spin–orbit shift", "each face has one terminating atom for each of its outer atoms, and the search favoured arrangements that keep that layer on it under the contact"], "caution": "Some of these results are doubtful; see the notes after them.", "electron_barrier_eV": 4.89, "hole_barrier_eV": 0.4, "hse06_band_gap_eV": 5.3, "interface_energy_J_per_m2": 0.18, "interface_energy_with_no_reservoir_J_per_m2": 0.21, "values_are": "means over the cells", "cells_without_a_result": 0, "barrier_standard_error_eV": 0.1, "barrier_standard_error_is": "from the 0.14 eV by which such a contact's cells usually scatter", "chemical_potentials_against_the_elements_eV": {"C": 0.0, "Au": -0.08, "Cu": -0.03}, "cells": [{"contact_face": "(100)", "contact_strains_percent": [1.1, -4.7], "area_angstrom2": 53.8, "formula": "C168H24Au16Cu40", "electron_barrier_eV": 4.89, "hole_barrier_eV": 0.41, "interface_energy_J_per_m2": 0.19, "k_mesh": [4, 4, 1], "largest_force_eV_per_angstrom": 0.189, "relaxation_settled": true, "thickest_mixed_layer_angstrom": 0.0, "contact_atoms": 56, "contact_atoms_over_3.6_angstrom_from_the_semiconductors": 56, "structure_from_the_learned_potential": {"lattice_angstrom": [[0.0, 7.121, 0.0], [-7.553, 0.0, 0.0], [1.192, -1.585, 35.331]], "species": ["Cu", "Cu", "Cu", "Cu", "Cu", "Cu", "Cu", "Cu", "Cu", "Cu", "Cu", "Cu", "Au", "Au", "Au", "Au", "H", "H", "H", "H", "H", "H", "H", "H", "H", "H", "H", "H", "C", "C", "C", "C", "C", "C", "C", "C", "C", "C", "C", "C", "C", "C", "C", "C", "C", "C", "C", "C", "C", "C", "C", "C", "C", "C", "C", "C", "C", "C", "C", "C", "C", "C", "C", "C", "C", "C", "C", "C", "C", "C", "C", "C", "C", "C", "C", "C", "C", "C", "C", "C", "C", "C", "C", "C", "C", "C", "C", "C", "C", "C", "C", "C", "C", "C", "C", "C", "C", "C", "C", "C", "C", "C", "C", "C", "C", "C", "C", "C", "C", "C", "C", "C", "C", "C", "C", "C", "C", "C", "C", "C", "C", "C", "C", "C", "C", "C", "C", "C", "C", "C", "C", "C", "C", "C", "C", "C", "C", "C", "C", "C", "C", "C", "C", "C", "C", "C", "C", "C", "C", "C", "C", "C", "C", "C", "C", "C", "C", "C", "C", "C", "C", "C", "C", "C", "C", "C", "C", "C", "C", "C", "C", "C", "C", "C", "C", "C", "C", "C", "C", "C", "C", "C", "C", "C", "C", "C", "C", "C", "C", "C", "C", "C", "C", "C", "C", "C", "H", "H", "H", "H", "H", "H", "H", "H", "H", "H", "H", "H", "Au", "Au", "Au", "Au", "Cu", "Cu", "Cu", "Cu", "Cu", "Cu", "Cu", "Cu", "Cu", "Cu", "Cu", "Cu", "Cu", "Au", "Cu", "Au", "Cu", "Au", "Cu", "Au", "Cu", "Cu", "Cu", "Cu", "Cu", "Cu", "Cu", "Cu", "Cu", "Au", "Cu", "Au", "Cu", "Au", "Cu", "Au"], "cartesian_positions_angstrom": [[-4.99, 2.91, -13.842], [-1.214, 2.91, -13.842], [-1.214, 6.471, -13.842], [-4.99, 6.471, -13.842], [-6.881, 1.129, -13.83], [-3.103, 4.69, -13.829], [-6.881, 4.69, -13.83], [-3.103, 1.129, -13.829], [-4.988, 4.689, -12.037], [-4.988, 1.133, -12.037], [-1.211, 4.693, -12.032], [-1.211, 1.128, -12.032], [-6.873, 6.472, -11.92], [-6.877, 2.911, -11.92], [-3.098, 2.912, -11.918], [-3.102, 6.472, -11.918], [-1.265, 1.462, -9.069], [-6.294, 5.017, -9.07], [-5.036, 6.552, -9.076], [-5.034, 2.989, -9.076], [-2.521, 6.543, -9.067], [-3.774, 5.02, -9.073], [-3.773, 1.461, -9.073], [-0.003, 6.549, -9.066], [-7.556, 2.986, -9.063], [-2.52, 2.986, -9.07], [-1.265, 5.024, -9.076], [-6.3, 1.454, -9.072], [-1.265, 0.87, -8.149], [-2.522, 0.017, -8.149], [-7.558, 0.022, -8.147], [-6.296, 4.428, -8.149], [-3.779, 4.431, -8.152], [-7.558, 3.58, -8.145], [-5.036, 3.578, -8.153], [-2.522, 3.579, -8.15], [-5.038, 0.018, -8.152], [-3.779, 0.871, -8.152], [-1.264, 4.432, -8.155], [-6.297, 0.868, -8.149], [-6.299, 5.343, -6.924], [-3.778, 1.782, -6.923], [-5.041, 6.228, -6.922], [-5.037, 2.666, -6.924], [-1.263, 5.343, -6.926], [-1.261, 1.782, -6.922], [-7.556, 2.666, -6.919], [-3.782, 5.343, -6.924], [-2.522, 6.226, -6.922], [-2.519, 2.667, -6.923], [-6.297, 1.782, -6.922], [-7.558, 6.229, -6.921], [-5.034, 3.56, -5.664], [-3.775, 4.452, -5.664], [-1.259, 4.453, -5.666], [-3.776, 0.892, -5.662], [-6.293, 4.451, -5.664], [-2.516, 3.559, -5.664], [-1.26, 0.892, -5.662], [-7.554, 3.561, -5.662], [-5.034, -0.001, -5.662], [-7.555, -0.001, -5.662], [-2.518, -0.002, -5.664], [-6.295, 0.89, -5.663], [-5.037, 2.67, -4.406], [-7.554, 6.23, -4.405], [-3.777, 5.34, -4.406], [-6.296, 1.78, -4.405], [-2.52, 2.67, -4.405], [-3.779, 1.781, -4.404], [-6.294, 5.34, -4.405], [-1.26, 5.34, -4.406], [-7.554, 2.671, -4.406], [-1.26, 1.781, -4.404], [-5.035, 6.23, -4.405], [-2.518, 6.23, -4.405], [0.0, 0.0, -3.147], [-1.259, 4.451, -3.147], [0.0, 3.561, -3.147], [-1.259, 0.89, -3.147], [-5.036, 0.0, -3.147], [-6.294, 4.451, -3.147], [-5.036, 3.561, -3.147], [-6.294, 0.89, -3.147], [-2.518, 0.0, -3.147], [-3.777, 4.451, -3.147], [-2.518, 3.561, -3.147], [-3.777, 0.89, -3.147], [-6.294, 1.78, -1.888], [0.0, 6.231, -1.888], [-6.294, 5.341, -1.888], [0.0, 2.67, -1.888], [-3.777, 1.78, -1.888], [-5.036, 6.231, -1.888], [-3.777, 5.341, -1.888], [-5.036, 2.67, -1.888], [-1.259, 1.78, -1.888], [-2.518, 6.231, -1.888], [-1.259, 5.341, -1.888], [-2.518, 2.67, -1.888], [-5.036, 3.561, -0.629], [-6.294, 0.89, -0.629], [-5.036, 0.0, -0.629], [-6.294, 4.451, -0.629], [-2.518, 3.561, -0.629], [-3.777, 0.89, -0.629], [-2.518, 0.0, -0.629], [-3.777, 4.451, -0.629], [0.0, 3.561, -0.629], [-1.259, 0.89, -0.629], [0.0, 0.0, -0.629], [-1.259, 4.451, -0.629], [-3.777, 5.341, 0.629], [-5.036, 2.67, 0.629], [-3.777, 1.78, 0.629], [-5.036, 6.231, 0.629], [-1.259, 5.341, 0.629], [-2.518, 2.67, 0.629], [-1.259, 1.78, 0.629], [-2.518, 6.231, 0.629], [-6.294, 5.341, 0.629], [-7.553, 2.67, 0.629], [-6.294, 1.78, 0.629], [-7.553, 6.231, 0.629], [-2.518, 0.0, 1.888], [-3.777, 4.451, 1.888], [-2.518, 3.561, 1.888], [-3.777, 0.89, 1.888], [0.0, 0.0, 1.888], [-1.259, 4.451, 1.888], [0.0, 3.561, 1.888], [-1.259, 0.89, 1.888], [-5.036, 0.0, 1.888], [-6.294, 4.451, 1.888], [-5.036, 3.561, 1.888], [-6.294, 0.89, 1.888], [-1.259, 1.78, 3.147], [-2.518, 6.231, 3.147], [-1.259, 5.341, 3.147], [-2.518, 2.67, 3.147], [-6.294, 1.78, 3.147], [-7.553, 6.231, 3.147], [-6.294, 5.341, 3.147], [-7.553, 2.67, 3.147], [-3.777, 1.78, 3.147], [-5.036, 6.231, 3.147], [-3.777, 5.341, 3.147], [-5.036, 2.67, 3.147], [-6.293, 0.89, 4.404], [0.003, -0.002, 4.406], [-3.775, 0.889, 4.406], [-6.292, 4.449, 4.405], [-1.256, 0.888, 4.405], [-2.516, -0.001, 4.407], [-5.032, 3.56, 4.406], [-1.258, 4.45, 4.404], [-2.516, 3.56, 4.405], [0.0, 3.56, 4.405], [-5.035, 0.001, 4.404], [-3.774, 4.45, 4.404], [-6.291, 1.779, 5.663], [-6.291, 5.34, 5.663], [-3.775, 1.777, 5.666], [0.002, 2.669, 5.662], [0.001, 6.23, 5.664], [-1.26, 5.341, 5.661], [-5.032, 2.671, 5.664], [-2.52, 6.232, 5.666], [-2.517, 2.67, 5.662], [-1.258, 1.779, 5.662], [-3.778, 5.338, 5.663], [-5.033, 6.236, 5.664], [-6.292, 4.446, 6.921], [0.002, 3.561, 6.921], [-2.515, 3.563, 6.921], [-1.256, 4.447, 6.918], [-5.033, 3.563, 6.923], [-3.774, 4.446, 6.923], [0.004, 0.004, 6.921], [-6.292, 0.889, 6.922], [-2.513, 0.004, 6.924], [-3.773, 0.886, 6.928], [-5.034, 0.005, 6.925], [-1.253, 0.888, 6.922], [0.003, 2.646, 8.146], [-6.287, 5.362, 8.146], [-5.032, 2.655, 8.153], [-2.519, 2.653, 8.15], [0.005, 6.209, 8.144], [-6.288, 1.802, 8.148], [-1.257, 5.361, 8.144], [-1.26, 1.802, 8.148], [-3.776, 1.8, 8.156], [-3.772, 5.356, 8.152], [-2.516, 6.211, 8.15], [-5.027, 6.212, 8.151], [-6.286, 1.207, 9.067], [-6.289, 4.765, 9.064], [-5.036, 3.244, 9.074], [-1.255, 1.204, 9.064], [-1.263, 4.765, 9.062], [-0.0, 3.236, 9.068], [0.011, 6.802, 9.065], [-2.521, 3.242, 9.071], [-3.773, 4.765, 9.074], [-2.507, 6.803, 9.07], [-3.774, 1.208, 9.077], [-5.028, 6.805, 9.07], [-5.686, 1.323, 11.883], [-5.686, 4.879, 11.883], [-1.912, 4.883, 11.883], [-1.911, 1.319, 11.883], [-0.024, 3.102, 12.005], [-0.02, 6.662, 12.005], [-3.8, 6.662, 12.011], [-3.797, 3.101, 12.011], [-5.689, 6.662, 13.795], [-1.912, 3.102, 13.795], [-5.689, 3.102, 13.797], [-1.912, 6.662, 13.797], [-0.022, 1.323, 13.81], [-0.022, 4.884, 13.81], [-3.798, 4.884, 13.81], [-3.798, 1.323, 13.81], [-0.022, 6.663, 15.72], [-5.686, 4.883, 15.73], [-3.797, 6.663, 15.721], [-1.91, 4.882, 15.73], [-0.021, 3.103, 15.72], [-5.685, 1.322, 15.73], [-3.798, 3.102, 15.721], [-1.91, 1.323, 15.73], [-0.021, 4.884, 17.648], [-5.687, 6.664, 17.649], [-3.797, 4.884, 17.648], [-1.91, 6.664, 17.648], [-0.021, 1.323, 17.648], [-5.687, 3.103, 17.648], [-3.797, 1.323, 17.649], [-1.91, 3.103, 17.649], [-0.021, 6.664, 19.578], [-5.685, 4.884, 19.567], [-3.797, 6.664, 19.577], [-1.909, 4.884, 19.567], [-0.021, 3.104, 19.578], [-5.685, 1.323, 19.567], [-3.797, 3.104, 19.577], [-1.909, 1.323, 19.567]]}, "structure_relaxed_in_r2scan": {"lattice_angstrom": [[0.0, 7.121, 0.0], [-7.553, 0.0, 0.0], [1.188, -1.569, 35.309]], "species": ["Cu", "Cu", "Cu", "Cu", "Cu", "Cu", "Cu", "Cu", "Cu", "Cu", "Cu", "Cu", "Au", "Au", "Au", "Au", "H", "H", "H", "H", "H", "H", "H", "H", "H", "H", "H", "H", "C", "C", "C", "C", "C", "C", "C", "C", "C", "C", "C", "C", "C", "C", "C", "C", "C", "C", "C", "C", "C", "C", "C", "C", "C", "C", "C", "C", "C", "C", "C", "C", "C", "C", "C", "C", "C", "C", "C", "C", "C", "C", "C", "C", "C", "C", "C", "C", "C", "C", "C", "C", "C", "C", "C", "C", "C", "C", "C", "C", "C", "C", "C", "C", "C", "C", "C", "C", "C", "C", "C", "C", "C", "C", "C", "C", "C", "C", "C", "C", "C", "C", "C", "C", "C", "C", "C", "C", "C", "C", "C", "C", "C", "C", "C", "C", "C", "C", "C", "C", "C", "C", "C", "C", "C", "C", "C", "C", "C", "C", "C", "C", "C", "C", "C", "C", "C", "C", "C", "C", "C", "C", "C", "C", "C", "C", "C", "C", "C", "C", "C", "C", "C", "C", "C", "C", "C", "C", "C", "C", "C", "C", "C", "C", "C", "C", "C", "C", "C", "C", "C", "C", "C", "C", "C", "C", "C", "C", "C", "C", "C", "C", "C", "C", "C", "C", "C", "C", "H", "H", "H", "H", "H", "H", "H", "H", "H", "H", "H", "H", "Au", "Au", "Au", "Au", "Cu", "Cu", "Cu", "Cu", "Cu", "Cu", "Cu", "Cu", "Cu", "Cu", "Cu", "Cu", "Cu", "Au", "Cu", "Au", "Cu", "Au", "Cu", "Au", "Cu", "Cu", "Cu", "Cu", "Cu", "Cu", "Cu", "Cu", "Cu", "Au", "Cu", "Au", "Cu", "Au", "Cu", "Au"], "cartesian_positions_angstrom": [[-4.986, 2.882, -13.801], [-1.21, 2.882, -13.802], [-1.21, 6.443, -13.802], [-4.986, 6.443, -13.801], [-6.874, 1.101, -13.782], [-3.098, 4.662, -13.782], [-6.874, 4.662, -13.782], [-3.098, 1.101, -13.782], [-4.986, 4.662, -12.002], [-4.986, 1.101, -12.002], [-1.21, 4.662, -12.004], [-1.21, 1.101, -12.003], [-6.874, 6.441, -11.849], [-6.875, 2.881, -11.849], [-3.098, 2.881, -11.85], [-3.098, 6.441, -11.85], [-1.26, 1.458, -9.085], [-6.305, 5.032, -9.076], [-5.04, 6.546, -9.076], [-5.038, 2.988, -9.076], [-2.517, 6.552, -9.082], [-3.771, 5.029, -9.074], [-3.777, 1.468, -9.081], [-0.004, 6.553, -9.078], [-7.557, 2.997, -9.085], [-2.52, 2.992, -9.079], [-1.256, 5.018, -9.08], [-6.299, 1.478, -9.076], [-1.257, 0.872, -8.162], [-2.514, 0.02, -8.159], [-7.553, 0.022, -8.156], [-6.297, 4.437, -8.159], [-3.772, 4.433, -8.157], [-7.552, 3.582, -8.16], [-5.035, 3.585, -8.16], [-2.514, 3.58, -8.156], [-5.035, 0.025, -8.163], [-3.772, 0.875, -8.162], [-1.255, 4.432, -8.156], [-6.297, 0.878, -8.161], [-6.295, 5.345, -6.927], [-3.773, 1.785, -6.932], [-5.035, 6.229, -6.933], [-5.033, 2.67, -6.93], [-1.258, 5.344, -6.926], [-1.257, 1.783, -6.93], [-7.551, 2.668, -6.929], [-3.775, 5.344, -6.928], [-2.518, 6.228, -6.928], [-2.516, 2.668, -6.924], [-6.293, 1.786, -6.929], [-7.552, 6.228, -6.928], [-5.035, 3.56, -5.662], [-3.776, 4.453, -5.664], [-1.26, 4.449, -5.663], [-3.775, 0.892, -5.669], [-6.294, 4.452, -5.667], [-2.519, 3.561, -5.664], [-1.258, 0.888, -5.669], [-7.552, 3.56, -5.665], [-5.035, -0.002, -5.665], [-7.55, 0.001, -5.666], [-2.517, 0.0, -5.668], [-6.292, 0.893, -5.668], [-5.035, 2.67, -4.405], [-7.552, 6.232, -4.408], [-3.777, 5.344, -4.406], [-6.293, 1.78, -4.407], [-2.518, 2.67, -4.407], [-3.778, 1.779, -4.408], [-6.292, 5.342, -4.407], [-1.258, 5.343, -4.408], [-7.553, 2.669, -4.406], [-1.259, 1.779, -4.411], [-5.035, 6.233, -4.405], [-2.517, 6.234, -4.409], [0.0, 0.0, -3.147], [-1.259, 4.451, -3.147], [0.0, 3.561, -3.147], [-1.259, 0.89, -3.147], [-5.036, 0.0, -3.147], [-6.294, 4.451, -3.147], [-5.036, 3.561, -3.147], [-6.294, 0.89, -3.147], [-2.518, 0.0, -3.147], [-3.777, 4.451, -3.147], [-2.518, 3.561, -3.147], [-3.777, 0.89, -3.147], [-6.294, 1.78, -1.888], [0.0, 6.231, -1.888], [-6.294, 5.341, -1.888], [0.0, 2.67, -1.888], [-3.777, 1.78, -1.888], [-5.036, 6.231, -1.888], [-3.777, 5.341, -1.888], [-5.036, 2.67, -1.888], [-1.259, 1.78, -1.888], [-2.518, 6.231, -1.888], [-1.259, 5.341, -1.888], [-2.518, 2.67, -1.888], [-5.036, 3.561, -0.629], [-6.294, 0.89, -0.629], [-5.036, 0.0, -0.629], [-6.294, 4.451, -0.629], [-2.518, 3.561, -0.629], [-3.777, 0.89, -0.629], [-2.518, 0.0, -0.629], [-3.777, 4.451, -0.629], [0.0, 3.561, -0.629], [-1.259, 0.89, -0.629], [0.0, 0.0, -0.629], [-1.259, 4.451, -0.629], [-3.777, 5.341, 0.629], [-5.036, 2.67, 0.629], [-3.777, 1.78, 0.629], [-5.036, 6.231, 0.629], [-1.259, 5.341, 0.629], [-2.518, 2.67, 0.629], [-1.259, 1.78, 0.629], [-2.518, 6.231, 0.629], [-6.294, 5.341, 0.629], [-7.553, 2.67, 0.629], [-6.294, 1.78, 0.629], [-7.553, 6.231, 0.629], [-2.518, 0.0, 1.888], [-3.777, 4.451, 1.888], [-2.518, 3.561, 1.888], [-3.777, 0.89, 1.888], [0.0, 0.0, 1.888], [-1.259, 4.451, 1.888], [0.0, 3.561, 1.888], [-1.259, 0.89, 1.888], [-5.036, 0.0, 1.888], [-6.294, 4.451, 1.888], [-5.036, 3.561, 1.888], [-6.294, 0.89, 1.888], [-1.259, 1.78, 3.147], [-2.518, 6.231, 3.147], [-1.259, 5.341, 3.147], [-2.518, 2.67, 3.147], [-6.294, 1.78, 3.147], [-7.553, 6.231, 3.147], [-6.294, 5.341, 3.147], [-7.553, 2.67, 3.147], [-3.777, 1.78, 3.147], [-5.036, 6.231, 3.147], [-3.777, 5.341, 3.147], [-5.036, 2.67, 3.147], [-6.293, 0.89, 4.406], [-0.002, 0.004, 4.406], [-3.776, 0.893, 4.406], [-6.295, 4.454, 4.407], [-1.26, 0.894, 4.408], [-2.518, 0.002, 4.405], [-5.037, 3.561, 4.406], [-1.259, 4.45, 4.407], [-2.52, 3.559, 4.408], [0.001, 3.56, 4.41], [-5.033, -0.001, 4.408], [-3.778, 4.452, 4.406], [-6.299, 1.781, 5.665], [-6.294, 5.342, 5.666], [-3.78, 1.78, 5.664], [-0.004, 2.671, 5.669], [0.001, 6.233, 5.663], [-1.258, 5.341, 5.666], [-5.039, 2.672, 5.666], [-2.515, 6.236, 5.666], [-2.522, 2.673, 5.669], [-1.263, 1.781, 5.668], [-3.772, 5.34, 5.666], [-5.033, 6.23, 5.668], [-6.296, 4.45, 6.928], [-0.001, 3.566, 6.929], [-2.517, 3.564, 6.931], [-1.26, 4.449, 6.929], [-5.04, 3.564, 6.928], [-3.778, 4.449, 6.934], [-0.0, 0.004, 6.927], [-6.292, 0.887, 6.926], [-2.518, 0.002, 6.931], [-3.778, 0.886, 6.929], [-5.037, 0.0, 6.932], [-1.261, 0.887, 6.929], [-0.002, 2.653, 8.16], [-6.294, 5.362, 8.158], [-5.039, 2.654, 8.157], [-2.518, 2.654, 8.162], [-0.001, 6.211, 8.158], [-6.297, 1.8, 8.157], [-1.261, 5.364, 8.156], [-1.259, 1.8, 8.159], [-3.778, 1.798, 8.16], [-3.779, 5.36, 8.167], [-2.52, 6.216, 8.162], [-5.037, 6.216, 8.164], [-6.298, 1.207, 9.078], [-6.298, 4.776, 9.082], [-5.048, 3.246, 9.076], [-1.255, 1.212, 9.082], [-1.26, 4.773, 9.077], [0.001, 3.238, 9.085], [-0.003, 6.792, 9.085], [-2.511, 3.248, 9.08], [-3.777, 4.762, 9.083], [-2.521, 6.809, 9.081], [-3.775, 1.202, 9.077], [-5.033, 6.807, 9.084], [-5.687, 1.309, 11.844], [-5.687, 4.869, 11.844], [-1.911, 4.869, 11.844], [-1.911, 1.309, 11.844], [-0.022, 3.09, 11.995], [-0.022, 6.651, 11.995], [-3.799, 6.651, 11.996], [-3.799, 3.09, 11.996], [-5.688, 6.651, 13.776], [-1.91, 3.091, 13.776], [-5.688, 3.091, 13.776], [-1.91, 6.651, 13.776], [-0.022, 1.311, 13.795], [-0.022, 4.871, 13.795], [-3.799, 4.871, 13.795], [-3.799, 1.311, 13.795], [-0.022, 6.653, 15.691], [-5.687, 4.872, 15.733], [-3.799, 6.653, 15.69], [-1.91, 4.872, 15.733], [-0.022, 3.092, 15.691], [-5.687, 1.312, 15.733], [-3.799, 3.092, 15.691], [-1.91, 1.312, 15.733], [-0.022, 4.873, 17.652], [-5.687, 6.654, 17.652], [-3.798, 4.873, 17.652], [-1.91, 6.654, 17.652], [-0.022, 1.313, 17.652], [-5.687, 3.093, 17.652], [-3.798, 1.313, 17.652], [-1.91, 3.093, 17.652], [-0.022, 6.654, 19.613], [-5.687, 4.874, 19.571], [-3.798, 6.654, 19.614], [-1.91, 4.874, 19.571], [-0.022, 3.093, 19.614], [-5.687, 1.313, 19.571], [-3.798, 3.093, 19.614], [-1.91, 1.313, 19.571]]}}, {"contact_face": "(100)", "contact_strains_percent": [1.1, -4.7], "area_angstrom2": 53.8, "formula": "C168H24Au16Cu40", "electron_barrier_eV": 4.9, "hole_barrier_eV": 0.4, "interface_energy_J_per_m2": 0.17, "rough_electron_barriers_at_the_semiconductors_upper_and_lower_faces_from_the_field_in_its_middle_eV": [4.76, 5.04], "k_mesh": [6, 4, 1], "largest_force_eV_per_angstrom": 0.208, "relaxation_settled": true, "thickest_mixed_layer_angstrom": 0.0, "contact_atoms": 56, "contact_atoms_over_3.6_angstrom_from_the_semiconductors": 56, "structure_from_the_learned_potential": {"lattice_angstrom": [[5.035, 0.0, 0.0], [0.0, 10.682, 0.0], [-2.613, -0.006, 35.364]], "species": ["Cu", "Cu", "Cu", "Cu", "Cu", "Cu", "Cu", "Cu", "Cu", "Cu", "Cu", "Cu", "Au", "Au", "Au", "Au", "H", "H", "H", "H", "H", "H", "H", "H", "H", "H", "H", "H", "C", "C", "C", "C", "C", "C", "C", "C", "C", "C", "C", "C", "C", "C", "C", "C", "C", "C", "C", "C", "C", "C", "C", "C", "C", "C", "C", "C", "C", "C", "C", "C", "C", "C", "C", "C", "C", "C", "C", "C", "C", "C", "C", "C", "C", "C", "C", "C", "C", "C", "C", "C", "C", "C", "C", "C", "C", "C", "C", "C", "C", "C", "C", "C", "C", "C", "C", "C", "C", "C", "C", "C", "C", "C", "C", "C", "C", "C", "C", "C", "C", "C", "C", "C", "C", "C", "C", "C", "C", "C", "C", "C", "C", "C", "C", "C", "C", "C", "C", "C", "C", "C", "C", "C", "C", "C", "C", "C", "C", "C", "C", "C", "C", "C", "C", "C", "C", "C", "C", "C", "C", "C", "C", "C", "C", "C", "C", "C", "C", "C", "C", "C", "C", "C", "C", "C", "C", "C", "C", "C", "C", "C", "C", "C", "C", "C", "C", "C", "C", "C", "C", "C", "C", "C", "C", "C", "C", "C", "C", "C", "C", "C", "C", "C", "C", "C", "C", "C", "H", "H", "H", "H", "H", "H", "H", "H", "H", "H", "H", "H", "Au", "Au", "Au", "Au", "Cu", "Cu", "Cu", "Cu", "Cu", "Cu", "Cu", "Cu", "Cu", "Cu", "Cu", "Cu", "Cu", "Au", "Cu", "Au", "Cu", "Au", "Cu", "Au", "Cu", "Cu", "Cu", "Cu", "Cu", "Cu", "Cu", "Cu", "Cu", "Au", "Cu", "Au", "Cu", "Au", "Cu", "Au"], "cartesian_positions_angstrom": [[0.695, 4.028, -12.589], [3.211, 4.03, -12.586], [0.686, 1.362, -12.583], [3.205, 1.36, -12.583], [0.699, 6.701, -12.585], [3.217, 6.701, -12.584], [3.21, 9.372, -12.583], [0.693, 9.371, -12.583], [4.478, 8.033, -10.798], [1.943, 10.711, -10.799], [4.46, 2.693, -10.791], [1.966, 5.368, -10.796], [1.942, 2.705, -10.674], [4.484, 5.357, -10.68], [4.461, 10.709, -10.67], [1.96, 8.037, -10.67], [0.007, 6.808, -7.813], [1.26, 4.767, -7.817], [2.528, 10.364, -7.808], [0.002, 10.367, -7.808], [3.778, 1.212, -7.811], [2.532, 6.802, -7.817], [1.256, 1.21, -7.805], [0.001, 3.256, -7.816], [1.262, 8.319, -7.804], [3.786, 4.764, -7.813], [3.776, 8.328, -7.807], [2.522, 3.253, -7.806], [1.262, 5.361, -6.898], [0.003, 9.774, -6.888], [0.003, 6.215, -6.894], [5.036, 2.661, -6.897], [1.258, 1.803, -6.886], [2.52, 9.772, -6.888], [3.779, 1.805, -6.892], [1.261, 8.918, -6.889], [2.522, 6.212, -6.895], [3.781, 5.358, -6.894], [2.518, 2.657, -6.889], [3.779, 8.919, -6.887], [1.261, 4.452, -5.669], [1.261, 8.005, -5.662], [0.003, 7.121, -5.662], [3.776, 0.889, -5.665], [1.259, 0.887, -5.66], [5.04, 3.565, -5.664], [2.518, 0.003, -5.662], [3.781, 8.004, -5.66], [3.781, 4.448, -5.666], [-0.001, 0.005, -5.662], [2.52, 7.121, -5.665], [2.519, 3.565, -5.661], [1.258, 8.901, -4.405], [-0.003, 2.673, -4.407], [1.259, 5.338, -4.407], [2.518, 9.79, -4.404], [1.256, 1.782, -4.404], [0.001, 6.229, -4.405], [2.518, 6.23, -4.404], [3.778, 8.902, -4.405], [3.778, 5.339, -4.406], [0.0, 9.792, -4.406], [2.517, 2.67, -4.404], [3.776, 1.78, -4.405], [0.0, 7.121, -3.147], [3.777, 4.451, -3.147], [0.0, 0.0, -3.147], [3.777, 8.011, -3.147], [0.0, 3.561, -3.147], [3.777, 0.89, -3.147], [2.518, 7.121, -3.147], [1.259, 4.451, -3.147], [2.518, 0.0, -3.147], [1.259, 8.011, -3.147], [2.518, 3.561, -3.147], [1.259, 0.89, -3.147], [1.259, 8.902, -1.888], [0.0, 6.231, -1.888], [1.259, 1.78, -1.888], [0.0, 9.792, -1.888], [1.259, 5.341, -1.888], [0.0, 2.67, -1.888], [3.777, 8.902, -1.888], [2.518, 6.231, -1.888], [3.777, 1.78, -1.888], [2.518, 9.792, -1.888], [3.777, 5.341, -1.888], [2.518, 2.67, -1.888], [2.518, 0.0, -0.629], [1.259, 8.011, -0.629], [2.518, 3.561, -0.629], [1.259, 0.89, -0.629], [2.518, 7.121, -0.629], [1.259, 4.451, -0.629], [0.0, 0.0, -0.629], [3.777, 8.011, -0.629], [0.0, 3.561, -0.629], [3.777, 0.89, -0.629], [0.0, 7.121, -0.629], [3.777, 4.451, -0.629], [3.777, 1.78, 0.629], [2.518, 9.792, 0.629], [3.777, 5.341, 0.629], [2.518, 2.67, 0.629], [3.777, 8.902, 0.629], [2.518, 6.231, 0.629], [1.259, 1.78, 0.629], [0.0, 9.792, 0.629], [1.259, 5.341, 0.629], [0.0, 2.67, 0.629], [1.259, 8.902, 0.629], [0.0, 6.231, 0.629], [0.0, 3.561, 1.888], [3.777, 0.89, 1.888], [0.0, 7.121, 1.888], [3.777, 4.451, 1.888], [0.0, 0.0, 1.888], [3.777, 8.011, 1.888], [2.518, 3.561, 1.888], [1.259, 0.89, 1.888], [2.518, 7.121, 1.888], [1.259, 4.451, 1.888], [2.518, 0.0, 1.888], [1.259, 8.011, 1.888], [1.259, 5.341, 3.147], [0.0, 2.67, 3.147], [1.259, 8.902, 3.147], [0.0, 6.231, 3.147], [1.259, 1.78, 3.147], [0.0, 9.792, 3.147], [3.777, 5.341, 3.147], [2.518, 2.67, 3.147], [3.777, 8.902, 3.147], [2.518, 6.231, 3.147], [3.777, 1.78, 3.147], [2.518, 9.792, 3.147], [2.522, 3.562, 4.403], [3.781, 4.454, 4.403], [2.516, 7.124, 4.402], [3.779, 8.009, 4.403], [1.26, 4.452, 4.407], [1.257, 8.014, 4.404], [0.002, 3.558, 4.407], [-0.0, -0.002, 4.406], [1.257, 0.892, 4.404], [2.517, 0.003, 4.4], [0.003, 7.119, 4.408], [3.779, 0.891, 4.404], [3.782, 8.899, 5.661], [1.267, 5.342, 5.666], [1.261, 8.901, 5.663], [2.521, 2.671, 5.661], [0.005, 6.23, 5.664], [2.521, 9.794, 5.66], [-0.0, 2.671, 5.666], [3.781, 5.34, 5.661], [0.004, 9.794, 5.666], [2.526, 6.236, 5.662], [1.26, 1.783, 5.66], [3.778, 1.778, 5.662], [1.268, 8.015, 6.924], [2.525, 7.12, 6.924], [0.009, 7.12, 6.924], [3.785, 8.013, 6.921], [0.001, 10.682, 6.927], [3.779, 0.893, 6.923], [2.52, 0.003, 6.92], [2.52, 3.559, 6.918], [3.779, 4.45, 6.918], [5.039, 3.56, 6.923], [1.26, 0.894, 6.917], [1.262, 4.452, 6.925], [3.777, 8.908, 8.181], [1.264, 8.907, 8.183], [3.781, 1.787, 8.18], [0.005, 9.788, 8.184], [2.525, 6.228, 8.186], [2.519, 9.794, 8.179], [2.523, 2.669, 8.178], [0.007, 2.668, 8.184], [1.264, 5.346, 8.182], [1.265, 1.784, 8.18], [0.006, 6.228, 8.184], [3.784, 5.342, 8.178], [3.779, 7.997, 9.411], [2.518, 0.024, 9.406], [0.0, 0.021, 9.408], [2.523, 7.144, 9.411], [3.778, 0.872, 9.407], [1.258, 0.872, 9.408], [1.268, 4.434, 9.41], [1.263, 7.992, 9.407], [3.782, 4.43, 9.406], [0.002, 7.143, 9.41], [2.523, 3.579, 9.408], [0.008, 3.584, 9.41], [3.778, 8.594, 10.328], [2.52, 10.112, 10.325], [1.263, 1.467, 10.326], [-0.005, 6.545, 10.327], [1.269, 5.032, 10.327], [0.003, 10.112, 10.328], [3.781, 5.018, 10.328], [2.528, 6.554, 10.332], [1.257, 8.59, 10.323], [3.774, 1.462, 10.328], [5.044, 2.989, 10.329], [2.527, 2.992, 10.331], [4.374, 2.685, 13.197], [1.87, 5.356, 13.196], [1.852, 10.687, 13.207], [4.392, 8.036, 13.207], [1.874, 8.024, 13.328], [4.37, 10.699, 13.33], [1.856, 2.681, 13.329], [4.388, 5.36, 13.33], [0.602, 4.022, 15.111], [3.12, 4.02, 15.112], [3.115, 1.352, 15.113], [3.125, 6.691, 15.113], [0.598, 1.35, 15.114], [0.608, 6.691, 15.114], [3.12, 9.361, 15.118], [0.602, 9.362, 15.12], [1.864, 8.027, 17.025], [4.381, 8.026, 17.037], [4.381, 5.356, 17.022], [1.864, 5.356, 17.035], [1.86, 2.687, 17.022], [4.378, 2.686, 17.035], [4.378, 10.698, 17.025], [1.861, 10.698, 17.038], [0.6, 9.364, 18.948], [0.602, 6.691, 18.947], [3.119, 6.693, 18.947], [3.118, 4.021, 18.946], [0.6, 4.023, 18.946], [0.598, 1.351, 18.946], [3.116, 1.353, 18.947], [3.118, 9.362, 18.948], [1.862, 8.029, 20.872], [4.38, 8.028, 20.858], [4.38, 5.358, 20.87], [1.862, 5.358, 20.857], [1.858, 2.688, 20.87], [4.377, 2.686, 20.856], [4.375, 10.699, 20.873], [1.858, 10.699, 20.859]]}, "structure_relaxed_in_r2scan": {"lattice_angstrom": [[5.035, 0.0, 0.0], [0.0, 10.682, 0.0], [-2.615, -0.012, 35.15]], "species": ["Cu", "Cu", "Cu", "Cu", "Cu", "Cu", "Cu", "Cu", "Cu", "Cu", "Cu", "Cu", "Au", "Au", "Au", "Au", "H", "H", "H", "H", "H", "H", "H", "H", "H", "H", "H", "H", "C", "C", "C", "C", "C", "C", "C", "C", "C", "C", "C", "C", "C", "C", "C", "C", "C", "C", "C", "C", "C", "C", "C", "C", "C", "C", "C", "C", "C", "C", "C", "C", "C", "C", "C", "C", "C", "C", "C", "C", "C", "C", "C", "C", "C", "C", "C", "C", "C", "C", "C", "C", "C", "C", "C", "C", "C", "C", "C", "C", "C", "C", "C", "C", "C", "C", "C", "C", "C", "C", "C", "C", "C", "C", "C", "C", "C", "C", "C", "C", "C", "C", "C", "C", "C", "C", "C", "C", "C", "C", "C", "C", "C", "C", "C", "C", "C", "C", "C", "C", "C", "C", "C", "C", "C", "C", "C", "C", "C", "C", "C", "C", "C", "C", "C", "C", "C", "C", "C", "C", "C", "C", "C", "C", "C", "C", "C", "C", "C", "C", "C", "C", "C", "C", "C", "C", "C", "C", "C", "C", "C", "C", "C", "C", "C", "C", "C", "C", "C", "C", "C", "C", "C", "C", "C", "C", "C", "C", "C", "C", "C", "C", "C", "C", "C", "C", "C", "C", "H", "H", "H", "H", "H", "H", "H", "H", "H", "H", "H", "H", "Au", "Au", "Au", "Au", "Cu", "Cu", "Cu", "Cu", "Cu", "Cu", "Cu", "Cu", "Cu", "Cu", "Cu", "Cu", "Cu", "Au", "Cu", "Au", "Cu", "Au", "Cu", "Au", "Cu", "Cu", "Cu", "Cu", "Cu", "Cu", "Cu", "Cu", "Cu", "Au", "Cu", "Au", "Cu", "Au", "Cu", "Au"], "cartesian_positions_angstrom": [[0.698, 4.035, -12.473], [3.216, 4.035, -12.474], [0.7, 1.362, -12.469], [3.218, 1.362, -12.469], [0.696, 6.708, -12.47], [3.214, 6.708, -12.47], [3.215, 9.376, -12.466], [0.698, 9.376, -12.466], [4.471, 8.039, -10.686], [1.96, 10.713, -10.684], [4.477, 2.698, -10.694], [1.955, 5.372, -10.695], [1.96, 2.704, -10.56], [4.473, 5.367, -10.558], [4.477, 10.711, -10.548], [1.953, 8.041, -10.549], [-0.0, 6.798, -7.821], [1.256, 4.774, -7.824], [2.515, 10.365, -7.825], [-0.003, 10.358, -7.82], [3.777, 1.212, -7.818], [2.516, 6.803, -7.825], [1.252, 1.213, -7.813], [-0.002, 3.244, -7.818], [1.257, 8.329, -7.822], [3.775, 4.768, -7.826], [3.772, 8.333, -7.82], [2.515, 3.246, -7.82], [1.258, 5.363, -6.902], [-0.001, 9.77, -6.895], [-0.002, 6.211, -6.899], [5.034, 2.652, -6.898], [1.258, 1.801, -6.891], [2.515, 9.774, -6.904], [3.775, 1.799, -6.896], [1.258, 8.919, -6.899], [2.518, 6.214, -6.904], [3.775, 5.358, -6.904], [2.517, 2.655, -6.898], [3.774, 8.921, -6.898], [1.258, 4.451, -5.672], [1.257, 8.006, -5.669], [-0.001, 7.121, -5.669], [3.775, 0.886, -5.667], [1.258, 0.885, -5.666], [5.035, 3.564, -5.67], [2.517, 0.001, -5.671], [3.777, 8.007, -5.67], [3.776, 4.45, -5.67], [-0.002, 0.003, -5.667], [2.517, 7.125, -5.672], [2.516, 3.566, -5.666], [1.26, 8.9, -4.407], [0.0, 2.673, -4.407], [1.262, 5.34, -4.407], [2.518, 9.792, -4.406], [1.258, 1.78, -4.405], [0.001, 6.23, -4.405], [2.517, 6.235, -4.409], [3.777, 8.9, -4.408], [3.775, 5.341, -4.406], [0.001, 9.792, -4.406], [2.519, 2.67, -4.405], [3.778, 1.779, -4.406], [0.0, 7.121, -3.147], [3.777, 4.451, -3.147], [0.0, 0.0, -3.147], [3.777, 8.011, -3.147], [0.0, 3.561, -3.147], [3.777, 0.89, -3.147], [2.518, 7.121, -3.147], [1.259, 4.451, -3.147], [2.518, 0.0, -3.147], [1.259, 8.011, -3.147], [2.518, 3.561, -3.147], [1.259, 0.89, -3.147], [1.259, 8.902, -1.888], [0.0, 6.231, -1.888], [1.259, 1.78, -1.888], [0.0, 9.792, -1.888], [1.259, 5.341, -1.888], [0.0, 2.67, -1.888], [3.777, 8.902, -1.888], [2.518, 6.231, -1.888], [3.777, 1.78, -1.888], [2.518, 9.792, -1.888], [3.777, 5.341, -1.888], [2.518, 2.67, -1.888], [2.518, 0.0, -0.629], [1.259, 8.011, -0.629], [2.518, 3.561, -0.629], [1.259, 0.89, -0.629], [2.518, 7.121, -0.629], [1.259, 4.451, -0.629], [0.0, 0.0, -0.629], [3.777, 8.011, -0.629], [0.0, 3.561, -0.629], [3.777, 0.89, -0.629], [0.0, 7.121, -0.629], [3.777, 4.451, -0.629], [3.777, 1.78, 0.629], [2.518, 9.792, 0.629], [3.777, 5.341, 0.629], [2.518, 2.67, 0.629], [3.777, 8.902, 0.629], [2.518, 6.231, 0.629], [1.259, 1.78, 0.629], [0.0, 9.792, 0.629], [1.259, 5.341, 0.629], [0.0, 2.67, 0.629], [1.259, 8.902, 0.629], [0.0, 6.231, 0.629], [0.0, 3.561, 1.888], [3.777, 0.89, 1.888], [0.0, 7.121, 1.888], [3.777, 4.451, 1.888], [0.0, 0.0, 1.888], [3.777, 8.011, 1.888], [2.518, 3.561, 1.888], [1.259, 0.89, 1.888], [2.518, 7.121, 1.888], [1.259, 4.451, 1.888], [2.518, 0.0, 1.888], [1.259, 8.011, 1.888], [1.259, 5.341, 3.147], [0.0, 2.67, 3.147], [1.259, 8.902, 3.147], [0.0, 6.231, 3.147], [1.259, 1.78, 3.147], [0.0, 9.792, 3.147], [3.777, 5.341, 3.147], [2.518, 2.67, 3.147], [3.777, 8.902, 3.147], [2.518, 6.231, 3.147], [3.777, 1.78, 3.147], [2.518, 9.792, 3.147], [2.518, 3.561, 4.406], [3.777, 4.454, 4.409], [2.516, 7.123, 4.405], [3.774, 8.013, 4.405], [1.259, 4.453, 4.408], [1.257, 8.012, 4.404], [0.0, 3.562, 4.406], [0.0, 0.002, 4.404], [1.259, 0.891, 4.405], [2.518, 0.0, 4.408], [-0.003, 7.123, 4.404], [3.777, 0.891, 4.406], [3.777, 8.904, 5.661], [1.258, 5.345, 5.666], [1.26, 8.901, 5.662], [2.518, 2.671, 5.666], [0.0, 6.237, 5.665], [2.517, 9.791, 5.666], [-0.001, 2.673, 5.667], [3.777, 5.346, 5.667], [0.002, 9.792, 5.664], [2.517, 6.235, 5.664], [1.257, 1.78, 5.664], [3.777, 1.78, 5.664], [1.259, 8.015, 6.922], [2.516, 7.123, 6.924], [-0.001, 7.126, 6.924], [3.774, 8.015, 6.92], [0.001, 10.683, 6.922], [3.775, 0.89, 6.922], [2.515, -0.002, 6.924], [2.515, 3.562, 6.925], [3.773, 4.455, 6.925], [5.032, 3.563, 6.925], [1.259, 0.893, 6.925], [1.256, 4.454, 6.924], [3.776, 8.904, 8.185], [1.256, 8.909, 8.184], [3.775, 1.782, 8.185], [-0.003, 9.792, 8.185], [2.514, 6.23, 8.184], [2.517, 9.79, 8.188], [2.517, 2.667, 8.185], [-0.002, 2.667, 8.185], [1.255, 5.347, 8.187], [1.258, 1.784, 8.187], [-0.004, 6.232, 8.183], [3.773, 5.346, 8.188], [3.772, 7.996, 9.418], [2.515, 0.022, 9.417], [-0.002, 0.022, 9.416], [2.514, 7.142, 9.415], [3.774, 0.874, 9.417], [1.257, 0.876, 9.419], [1.258, 4.429, 9.414], [1.256, 7.997, 9.416], [3.773, 4.427, 9.414], [-0.003, 7.145, 9.41], [2.514, 3.573, 9.42], [-0.001, 3.578, 9.416], [3.772, 8.585, 10.341], [2.514, 10.116, 10.341], [1.256, 1.468, 10.338], [-0.002, 6.559, 10.332], [1.258, 5.019, 10.336], [0.001, 10.117, 10.339], [3.772, 5.015, 10.336], [2.514, 6.551, 10.335], [1.256, 8.59, 10.335], [3.772, 1.466, 10.336], [5.035, 2.99, 10.34], [2.515, 2.984, 10.342], [4.38, 2.687, 13.135], [1.858, 5.358, 13.134], [1.862, 10.696, 13.141], [4.376, 8.031, 13.141], [1.858, 8.027, 13.276], [4.38, 10.7, 13.276], [1.862, 2.686, 13.27], [4.376, 5.359, 13.269], [0.601, 4.023, 15.053], [3.119, 4.023, 15.053], [3.12, 1.354, 15.055], [3.118, 6.691, 15.055], [0.603, 1.354, 15.055], [0.599, 6.691, 15.055], [3.119, 9.364, 15.058], [0.601, 9.364, 15.057], [1.86, 8.028, 16.955], [4.377, 8.028, 16.971], [4.377, 5.358, 16.955], [1.86, 5.358, 16.97], [1.861, 2.688, 16.955], [4.378, 2.688, 16.97], [4.378, 10.699, 16.955], [1.861, 10.7, 16.971], [0.601, 9.364, 18.87], [0.6, 6.694, 18.87], [3.118, 6.694, 18.87], [3.119, 4.023, 18.87], [0.601, 4.023, 18.87], [0.602, 1.352, 18.87], [3.12, 1.352, 18.87], [3.119, 9.364, 18.87], [1.859, 8.029, 20.785], [4.377, 8.03, 20.768], [4.377, 5.359, 20.784], [1.859, 5.359, 20.767], [1.861, 2.687, 20.784], [4.378, 2.686, 20.767], [4.378, 10.698, 20.785], [1.861, 10.698, 20.768]]}}], "notes_on_the_results": {"notes": ["at hole barriers under 0.59 eV the Fermi level is inside r²SCAN's own valence band, whose holes may hold the barrier up"]}, "run_times": ["structure search with the learned potential PET-MAD, 4 runs (180 to 258 atoms): 1,405 to 2,237 s each on 16 vCPUs (AMD EPYC).", "r²SCAN relaxation in our DFT code, 2 runs (248 atoms): 612 to 993 s each on 16 vCPUs (Intel Xeon).", "r²SCAN single point in our DFT code, 2 runs (248 atoms): 1,251 to 1,757 s each on 16 vCPUs (AMD EPYC, Intel Xeon)."]}